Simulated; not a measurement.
{"formula": "C3H6CdO6", "space_group": "C2/c", "property": "spin–orbit splittings at the band edges", "method": {"name": "r²SCAN with spin–orbit coupling", "program": "dft", "known_error": "In our tests on 11 semiconductors with no atom heavier than tellurium, r²SCAN's split-off energies were typically 5% under the measured ones (in Carrier and Wei, arXiv:cond-mat/0403409), while its gaps are usually too narrow, and its spin splittings have had only one test against measurement (Sakano et al., arXiv:1205.3005)."}, "notes": ["The bands, and so the gap, were made self-consistent with spin–orbit coupling, with no atom moved.", "The crystal has an inversion, which with time reversal keeps every level twofold, so no band's spins are split.", "Coordinates of k are in the reciprocal axes of the conventional cell.", "The remaining notes are on the crystal's structure and ground state.", "The gap in r²SCAN+rVV10 is typically 20 to 30% too narrow, by our tests."], "values": {"r²SCAN_gap_without_the_coupling_eV": 4.77, "r²SCAN_gap_with_the_coupling_eV": 4.76, "valence_top_at": "near k = (0.5, 0, −0.25)", "conduction_bottom_at": "Γ", "valence_spin_splitting_meV": 0, "valence_spin_splitting_coefficient_α_eV_Å": 0, "conduction_spin_splitting_meV": 0, "conduction_spin_splitting_coefficient_α_eV_Å": 0}, "structure": {"cell": {"a": 14.846, "b": 7.12, "c": 12.849, "beta": 114.71}, "sites": [["Cd", "4c", 0.25, 0.25, 0], ["Cd", "4e", 0, 0.1112, 0.25], ["H", "8f", 0.0468, 0.1983, 0.9667], ["H", "8f", 0.1031, 0.2537, 0.0973], ["H", "8f", 0.1149, 0.0929, 0.4926], ["H", "8f", 0.1374, 0.4033, 0.6288], ["H", "8f", 0.1354, 0.2844, 0.4435], ["H", "8f", 0.2499, 0.3505, 0.7497], ["C", "8f", 0.1248, 0.1908, 0.7399], ["C", "8f", 0.1529, 0.4672, 0.2863], ["C", "8f", 0.17, 0.3699, 0.7196], ["O", "8f", 0.0445, 0.1335, 0.6627], ["O", "8f", 0.0836, 0.2, 0.4444], ["O", "8f", 0.1067, 0.3274, 0.2285], ["O", "8f", 0.1119, 0.1966, 0.0325], ["O", "8f", 0.1673, 0.1025, 0.8332], ["O", "8f", 0.1852, 0.4781, 0.394]], "relaxed_in": "r²SCAN+rVV10", "starting_structure": "a measured one from the Crystallography Open Database"}, "ground_state": {"method": "r²SCAN+rVV10", "program": "dft", "energy_above_hull_meV_per_atom": 75, "magnetic_order": "none"}, "notes_on_the_results": {"notes": ["Without the coupling, neither edge is a threefold level that lies clear of the other bands, so no split-off energy is given."]}, "run_times": {"this_property": ["r²SCAN single point, 2 runs (64 atoms): 12 s (25 k-points) and 18 s (72 k-points) on 16 vCPUs (AMD EPYC).", "r²SCAN single point with band energies, 2 runs (64 atoms, 25 k-points): 14 s (bands at 6 k-points) and 30 s (bands at 60 k-points) on 16 vCPUs (AMD EPYC).", "r²SCAN+SOC single point with band energies (64 atoms, 25 k-points, with a search for the band edges over many further k-points): 41 s on 16 vCPUs (AMD EPYC).", "Together these used 31 vCPU-minutes."]}}